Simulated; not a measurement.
{"title": "Infrared bands before and after a step. First ligand exchange, on α-cristobalite SiO₂(101) with 4.9 single silanols per nm²: MoOCl₄ binds at O–H and loses Cl as HCl", "sort": "first ligand exchange", "process": "Steps of this sort occur in a precursor's half-cycle of atomic layer deposition. These molecules and this surface are one of many combinations that were calculated for comparison, and need not be a working process.", "equation": "O–H* + MoOCl₄ → O–MoOCl₃* + HCl", "notation": "A star marks what is bound to the surface.", "surface": "α-cristobalite SiO₂(101) with 4.9 single silanols per nm²", "molecules": ["MoOCl₄, tetrachlorooxomolybdenum", "HCl, hydrogen chloride"], "series": [{"series": "on several surfaces: MoOCl₄ binds at X–H and loses Cl as HCl", "what_changes": "the surface", "here": "α-cristobalite SiO₂(101) with 4.9 single silanols per nm²"}, {"series": "on α-cristobalite SiO₂(101) with 4.9 single silanols per nm²: MOCl₄ binds at O–H and loses Cl as HCl", "what_changes": "the central atom M", "here": "Mo"}, {"series": "on α-cristobalite SiO₂(101) with 4.9 single silanols per nm²: a precursor of Mo binds at O–H and loses Cl as HCl", "what_changes": "the rest of the precursor", "here": "MoOCl₄"}], "method": {"structures": "The slab was cut from the bulk crystal, with two sheets of tetrahedra. Its lowest layers are held at the bulk's places, and their cut bonds are capped with H. Its top was annealed with the learned potential PET-MAD-S 1.6, and r²SCAN+rVV10 then chose among several forms. The cell has r²SCAN+rVV10's own lattice constants. A learned potential (or in a few steps a rule) proposed the step's product, and r²SCAN+rVV10 in our DFT code relaxed it and the surface before the step. Lower forms may exist. The periodic cell is 12.86 by 12.86 Å at 99°, with about 10 Å of vacuum along z. For this record each method relaxed all but the 40 held atoms again, in that same cell, by our quasi-Newton optimiser on VASP's forces, to 0.015 eV/Å unless a doubt says otherwise.", "dft": "Plane-wave PAW DFT in VASP 6.6.1, with a cutoff of 520 eV, the Γ point alone, Gaussian smearing of 0.01 eV, a dipole correction, and no spin unless a note says so. A value is r²SCAN+rVV10's unless it names another method.", "vibrations": "Each method's force constants are from central differences of its forces, at ±0.03 Å, or ±0.015 Å for an H on C, N, O, F or another H. Only the atoms whose positions are listed move: the added and the reacting groups, some other groups whose bond to H the step stretches, shortens or turns, and some of the atoms that hold them. The others are held in place, and atoms that a translation of the slab relates share their constants.", "bands": "A band gathers nearby modes with one assignment, and gives their summed intensity and their mean wavenumber, weighted by the intensities of r²SCAN+rVV10's modes. Another method's modes, and those with every moving H replaced by D, are matched by overlap, and left out where that is poor. Modes under 300 cm⁻¹ aren't given, nor the slab's own, nor most that are dark because like groups move out of phase. A band's coupling is the kinetic energy that the held neighbours would have as free masses, as a share of its own. It's stated from 4%, where the band is less sure, and the band is left out from 8%, or from 30% for a ligand's own motion. Some that are given still lie among the slab's own phonons, and would mix with them.", "assignments": "Our code makes the assignments, by each bond's share of the potential energy and the bends' kinetic energies. Shares are rough for bends, and for bonds in a ring or a bridge, so a name with a share under half is unsure too. “On” lists a group's bonded neighbours, and a dash says nothing of a bond's order. A skeletal bend changes the directions of the named atom's bonds to heavy atoms. Its share is scaled down above 1100 cm⁻¹, where such motion is mostly recoil. A group is called hydrogen-bonded if its H points towards a C, N, O or F within 2.2 Å, and weakly so within 2.6 Å. Those limits are 2.3 and 2.9 Å for a heavier chalcogen or halogen, and 1.8 and 2.05 Å for a hydride. A force constant is the Cartesian one between the bond's two atoms, along the bond, and not a valence one.", "intensities": "An intensity is the usual double-harmonic one, per mole of cells, for only the named directions of the field. The normal one is from the slope of the whole cell's dipole, so it includes the slab's screening, and is that for a field in the vacuum. That slope is found from the forces in fields of ±0.1 V/Å in PBEsol, and otherwise from the displacements. The in-plane one sums both directions, from PBEsol's Born charges by perturbation theory, with no dipole correction. These are rough on so few k-points, and what their sum misses zero by is taken off the slab's own heavy atoms. ", "anharmonicity": "“With anharmonicity” is an estimate for stretches of H, which takes each bond as a Morse oscillator whose exponent is from DFT's forces at ±0.06 Å, with one exponent for all of a carbon's H. It's rough for hydrogen-bonded groups."}, "known_errors": ["Against 27 measured bands of groups on oxides and nitrides, mostly as powders or films, r²SCAN+rVV10's wavenumbers (with anharmonicity for stretches of H, and otherwise harmonic) are a median 1.5% off, or 27 cm⁻¹, with 11 too high. 25 are within 6%, and the worst is 9% off. Of 24 differences of 20 cm⁻¹ or more between like bands, 19 have the right sign, and their median error is 60%. 2 more measured bands couldn't be matched with a calculated one. 1 hadn't finished, and couldn't turn the verdict. That missed our marks, which were a median of 2.5%, nine in ten within 6%, four signs in five, and differences to 50%.", "Intensities weren't checked on surfaces. In 21 measured bands of 8 small gases, r²SCAN+rVV10's are a median 18% off, and lie between 0.7 and 1.6 times the measured ones, which are themselves unsure by 10 to 20%.", "The former's intensities of over 10 km/mol changed by a median of under 1% (at most 87%).", "The former's intensities of over 10 km/mol changed by a median 3% (at most 25%).", "Wavenumbers are unscaled, and are for this one structure at rest, with its periodic images moving in phase. Overtones, Fermi resonances, line widths, temperature, other conformers and sites, and coupling to groups that are held are all left out."], "before_the_step": {"moving_atoms": "Si₇H₇O₇", "modes_given": "21 of 63", "bands": [{"assignment": "O–H stretch of weakly hydrogen-bonded OH on Si", "at": "O105 O106 O107", "modes": 3, "harmonic_per_cm": {"r²SCAN+rVV10": 3773, "rev-vdW-DF2": 3621, "PBEsol": 3587}, "with_anharmonicity_per_cm": 3582, "harmonic_with_D_per_cm": 2748, "bond_Å": {"r²SCAN+rVV10": 0.964, "rev-vdW-DF2": 0.976, "PBEsol": 0.979}, "force_constant_eV_per_Å2": 48.9, "hydrogen_bond": "2.55 Å from H to O"}, {"assignment": "O–H stretch of weakly hydrogen-bonded OH on Si", "at": "O97 O98 O99 O100", "modes": 4, "harmonic_per_cm": {"r²SCAN+rVV10": 3696, "rev-vdW-DF2": 3538, "PBEsol": 3490}, "with_anharmonicity_per_cm": 3498, "harmonic_with_D_per_cm": 2692, "bond_Å": {"r²SCAN+rVV10": 0.968, "rev-vdW-DF2": 0.981, "PBEsol": 0.985}, "force_constant_eV_per_Å2": 47.1, "hydrogen_bond": "2.30 Å from H to O"}, {"assignment": "bend of OH on Si", "at": "O97 O98 O99 O100", "share_percent": 61, "mixed_with": "Si–O stretch of OH on Si (21%); motion of the slab's own bonds (17%)", "modes": 4, "harmonic_per_cm": {"r²SCAN+rVV10": 984, "rev-vdW-DF2": 977, "PBEsol": 992}, "range_per_cm": [980, 985], "normal_intensity_km_per_mol": {"r²SCAN+rVV10": 6.5, "rev-vdW-DF2": 44, "PBEsol": 50}}, {"assignment": "Si–O stretch of OH on Si", "at": "O97 O98 O99 O100 O105 O106 O107", "share_percent": 56, "mixed_with": "bend of OH on Si (25%); motion of the slab's own bonds (19%)", "modes": 10, "harmonic_per_cm": {"r²SCAN+rVV10": 922, "rev-vdW-DF2": 901, "PBEsol": 913}, "range_per_cm": [889, 958], "by_field_per_cm": {"normal": 936, "in_plane": 912}, "harmonic_with_D_per_cm": 882, "bond_Å": {"r²SCAN+rVV10": 1.63, "rev-vdW-DF2": 1.645, "PBEsol": 1.642}, "force_constant_eV_per_Å2": 26.3}], "strongest_left_out_for_their_coupling": ["torsion of OH on Si"], "positions_Å": "Si73 4.94 7.49 11.13; Si74 1.21 10.66 11.13; Si75 8.66 4.32 11.13; Si76 -2.52 13.84 11.13; Si81 4.99 12.28 11.49; Si82 1.27 15.45 11.49; Si83 8.72 9.10 11.49; O97 5.18 8.17 12.60; O98 1.45 11.35 12.60; O99 8.90 5.00 12.60; O100 -2.28 14.52 12.60; H101 6.09 8.13 12.93; H102 2.36 11.31 12.93; H103 9.81 4.96 12.93; H104 -1.37 14.48 12.93; O105 4.64 11.54 12.91; O106 0.92 14.72 12.91; O107 8.37 8.37 12.91; H109 5.03 10.68 13.07; H110 1.30 13.85 13.07; H111 8.76 7.50 13.07"}, "after_the_step": {"moving_atoms": "MoSi₇H₆O₈Cl₃", "modes_given": "20 of 75", "bands": [{"assignment": "O–H stretch of OH on Si", "at": "O107", "modes": 1, "harmonic_per_cm": {"r²SCAN+rVV10": 3810, "rev-vdW-DF2": 3677, "PBEsol": 3702}, "with_anharmonicity_per_cm": 3624, "harmonic_with_D_per_cm": 2775, "bond_Å": {"r²SCAN+rVV10": 0.962, "rev-vdW-DF2": 0.973, "PBEsol": 0.973}, "force_constant_eV_per_Å2": 49.7}, {"assignment": "O–H stretch of weakly hydrogen-bonded OH on Si", "at": "O97 O98 O99 O105", "modes": 4, "harmonic_per_cm": {"r²SCAN+rVV10": 3749, "rev-vdW-DF2": 3615, "PBEsol": 3593}, "range_per_cm": [3729, 3792], "by_field_per_cm": {"normal": 3777, "in_plane": 3746}, "with_anharmonicity_per_cm": 3555, "harmonic_with_D_per_cm": 2731, "bond_Å": {"r²SCAN+rVV10": 0.964, "rev-vdW-DF2": 0.975, "PBEsol": 0.977}, "force_constant_eV_per_Å2": 48.6, "hydrogen_bond": "2.53 Å from H to Cl or O"}, {"assignment": "O–H stretch of hydrogen-bonded OH on Si", "at": "O100", "modes": 1, "harmonic_per_cm": {"r²SCAN+rVV10": 3672, "rev-vdW-DF2": 3521, "PBEsol": 3431}, "with_anharmonicity_per_cm": 3460, "harmonic_with_D_per_cm": 2674, "bond_Å": {"r²SCAN+rVV10": 0.967, "rev-vdW-DF2": 0.979, "PBEsol": 0.985}, "force_constant_eV_per_Å2": 46.2, "hydrogen_bond": "2.28 Å from H to Cl"}, {"assignment": "Mo–O stretch of O on Mo", "at": "O114", "modes": 1, "harmonic_per_cm": {"r²SCAN+rVV10": 1057, "rev-vdW-DF2": 1019, "PBEsol": 1038}, "harmonic_with_D_per_cm": 1057, "bond_Å": {"r²SCAN+rVV10": 1.652, "rev-vdW-DF2": 1.666, "PBEsol": 1.658}, "force_constant_eV_per_Å2": 55.6}, {"assignment": "Si–O stretch of OH on Si", "at": "O97 O98 O99 O105 O107", "share_percent": 56, "mixed_with": "motion of the slab's own bonds (18%); bend of OH on Si (11%)", "modes": 6, "harmonic_per_cm": {"r²SCAN+rVV10": 973, "rev-vdW-DF2": 946, "PBEsol": 957}, "range_per_cm": [938, 989], "by_field_per_cm": {"normal": 978, "in_plane": 964}, "harmonic_with_D_per_cm": 954, "bond_Å": {"r²SCAN+rVV10": 1.622, "rev-vdW-DF2": 1.635, "PBEsol": 1.63}, "force_constant_eV_per_Å2": 27.8}, {"assignment": "bend of OH on Si", "at": "O100", "share_percent": 40, "mixed_with": "Si–O stretch of OH on Si (34%); motion of the slab's own bonds (20%)", "modes": 1, "harmonic_per_cm": {"r²SCAN+rVV10": 949, "rev-vdW-DF2": 933, "PBEsol": 942}}, {"assignment": "bend of OH on Si", "at": "O97 O99 O105 O107", "share_percent": 62, "mixed_with": "Si–O stretch of OH on Si (22%); motion of the slab's own bonds (15%)", "modes": 4, "harmonic_per_cm": {"r²SCAN+rVV10": 889, "rev-vdW-DF2": 872, "PBEsol": 876}, "range_per_cm": [865, 906], "by_field_per_cm": {"normal": 902, "in_plane": 881}}, {"assignment": "Si–O stretch of OH on Si", "at": "O98 O100", "share_percent": 47, "mixed_with": "bend of OH on Si (31%); motion of the slab's own bonds (20%)", "coupling_percent": 4, "modes": 2, "harmonic_per_cm": {"r²SCAN+rVV10": 888, "rev-vdW-DF2": 863, "PBEsol": 863}, "range_per_cm": [881, 900], "bond_Å": {"r²SCAN+rVV10": 1.632, "rev-vdW-DF2": 1.645, "PBEsol": 1.642}, "force_constant_eV_per_Å2": 25.7}], "strongest_left_out_for_their_coupling": ["torsion of OH on Si", "Mo–Cl stretch of Cl on Mo", "skeletal bend at Mo on three Cl and two O", "Mo–O stretch of O on Mo and Si"], "positions_Å": "Si73 4.96 7.44 11.11; Si74 1.25 10.58 11.11; Si75 8.72 4.24 11.13; Si76 -2.50 13.77 11.07; Si81 5.10 12.20 11.52; Si82 1.36 15.43 11.49; Si83 8.81 9.07 11.56; O97 5.16 8.07 12.60; O98 1.45 11.33 12.55; O99 8.84 4.85 12.63; O100 -2.38 14.55 12.49; H101 4.97 9.00 12.75; H102 1.35 10.82 13.35; H103 9.72 5.05 12.97; H104 -1.97 14.07 13.23; O105 4.92 11.37 12.90; O106 1.17 14.80 13.01; O107 8.68 8.45 13.04; H109 4.64 11.85 13.69; H111 7.90 7.92 13.24; Mo113 1.56 13.90 14.57; O114 1.33 14.99 15.79; Cl116 -0.54 12.89 14.56; Cl117 3.80 14.28 14.15; Cl118 2.28 11.96 15.61"}, "difference_spectrum": {"about": "r²SCAN+rVV10's harmonic spectrum of the moving groups alone, after the step less before, for a field along the normal, with Gaussian lines 20 cm⁻¹ wide at half height. These are its largest peaks above 1120 cm⁻¹ that come from the bands given, each as the km/mol of one line of the same height. A band that only shifts makes a loss beside a gain, though one of the two can be too low or too weak to be listed. Gases aren't included. Nor are any groups that were held, whose intensities can change by as much or more, as an adsorbate screens or turns them.", "peaks": [{"per_cm": 3789, "mostly": "O–H stretch of weakly hydrogen-bonded OH on Si"}, {"per_cm": 3749, "mostly": "O–H stretch of weakly hydrogen-bonded OH on Si"}, {"per_cm": 3729, "mostly": "O–H stretch of weakly hydrogen-bonded OH on Si"}, {"per_cm": 3697, "mostly": "O–H stretch of weakly hydrogen-bonded OH on Si"}, {"per_cm": 3672, "mostly": "O–H stretch of hydrogen-bonded OH on Si"}], "held_groups": "By PBEsol's forces in fields of ±0.1 V/Å, and with each bond as a local mode, the held bonds' stretches' summed normal intensity goes from 2 to 2 km/mol for 1 O–H."}, "run_times": ["r²SCAN+rVV10 relaxation in VASP, after a rough warm-up in PBEsol, 2 runs (112 to 116 atoms): 509 to 1,154 s each on 32 vCPUs (AMD EPYC).", "r²SCAN+rVV10 force constants and dipole derivatives by finite differences in VASP, after a rough warm-up in PBEsol, 16 runs (112 to 116 atoms): 931 to 8,274 s each on 32 vCPUs (AMD EPYC, Intel Xeon).", "rev-vdW-DF2 relaxation in VASP, after a rough warm-up in PBEsol, 2 runs (112 to 116 atoms): 1,349 to 2,046 s each on 16 vCPUs (AMD EPYC).", "rev-vdW-DF2 force constants and dipole derivatives by finite differences in VASP, after a rough warm-up in PBEsol, 14 runs (112 to 116 atoms): 682 to 7,839 s each on 16 vCPUs (AMD EPYC, Intel Xeon).", "PBEsol relaxation in VASP, after a rough warm-up in PBEsol, 2 runs (112 to 116 atoms): 649 to 2,372 s each on 16 vCPUs (AMD EPYC).", "PBEsol force constants and dipole derivatives by finite differences in VASP, after a rough warm-up in PBEsol, 14 runs (112 to 116 atoms): 397 to 3,329 s each on 16 vCPUs (AMD EPYC, Intel Xeon).", "PBEsol Born charges by perturbation theory in VASP, after a rough warm-up in PBEsol, 2 runs (112 to 116 atoms): 2,656 to 3,763 s each on 16 vCPUs (AMD EPYC, Intel Xeon).", "PBEsol forces in two fields along the normal in VASP, after a rough warm-up in PBEsol, 2 runs (112 to 116 atoms): 276 to 414 s each on 16 vCPUs (AMD EPYC)."]}